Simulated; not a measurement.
{"formula": "SrCo2N2", "space_group": "Ibam", "property": "magnetic ground state among collinear orders", "method": {"name": "r²SCAN", "program": "dft", "known_error": "On metals of V to Ni other than oxides and halides in our tests, it told rightly whether a magnet has a net moment or is an antiferromagnet in 82 of 96, made strong magnets' net moments 14% too large on average, and gave moments to 13 of 22 that have no magnetic order. Its competing phases and elements may have used any of our builds. Put on one zero, their energies agreed within 0.13 meV per atom in nine of ten, but about one magnetic run in fifty ended in another state."}, "notes": ["The moments are spins alone, and a site's is that within a sphere whose radius is about 0.4 of its atom's shortest bond.", "Plain r²SCAN's moments in the antiferromagnetic metals that we tested were about right where the measured ones are large, but 1 to 2 μB too high where those are about 2 μB or less. Plain r²SCAN also gives moments, small or large, to many metals that have no magnetic order.", "r²SCAN puts the magnetic metals Cr, Fe and Co too low in energy beside many of their compounds, so this crystal's energy above the hull may be too high."], "caution": "Some of these results are doubtful; see the notes after them.", "values": {"magnetic_order": "antiferromagnetic", "kind_of_order_is_decided_in_this_method": true, "net_moment_μB_per_formula_unit": 0.0, "site_moments_μB": {"Co": [0.85, -0.85], "N": [0.03, -0.03]}}, "structure": {"cell": {"a": 5.566, "b": 6.354, "c": 8.482}, "sites": [["Sr", "4a", 0, 0, 0.25], ["Co", "8j", 0.1116, 0.3505, 0], ["N", "8j", 0.2092, 0.623, 0]], "relaxed_in": "r²SCAN", "starting_structure": "a calculated one from the Open Quantum Materials Database"}, "ground_state": {"method": "r²SCAN", "program": "dft", "energy_above_hull_meV_per_atom": 39}, "notes_on_the_results": {"notes": ["In a separate calculation of its elastic constants at 0 K, a strain lowered the structure's energy, so it came out mechanically unstable. These values are for it undistorted.", "The crystal's relaxation began in space group I4/mcm with 10 atoms in the primitive cell, and didn't keep that symmetry.", "Learned potentials relaxed some other structures of this formula and put them higher, and DFT didn't calculate them, so one may still be lower.", "Spins are opposed in all of the Co–Co pairs at 2.27 Å and in all at 3.06 Å. The spins form alternating (010) layers, 1.3 to 1.9 Å apart. In the usual tetragonal axes of the undistorted crystal, they are (100) layers. The pairs that N bridges at over 140° are Co–N–Co at 3.53 Å (163°), all parallel.", "This is the lowest state found from 19 collinear starts. With the two compared states relaxed and with the full k-points, this state lies 7.7 meV per Co below the state without moments.", "The state without moments gains 19.7 meV per Co by a distortion that changes the crystal's symmetry, to which an opposed order led, and the comparison allows for that.", "Without a U, r²SCAN may turn an insulating nitride with moments into a metal: in our tests HSE06 opened a gap of over 0.3 eV in 12 of 40 such metals."]}}